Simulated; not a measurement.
{"formula": "Am(OH)3", "space_group": "P6_3/m", "property": "effective masses", "method": {"name": "r²SCAN without spin–orbit coupling or phonons, as the bare bands' conductivity masses, averaged over each edge's carriers at 300 K", "program": "The DFT code and BoltzTraP2 26.3.1"}, "notes": ["A carrier's mass is the harmonic mean over directions.", "The distance to the next band is the least at one k-point, among the states within 0.1 eV of the edge.", "The masses are averaged over magnetic domains.", "The moments are held in their order, which a real crystal may have lost at 300 K. Another order, even of nearly the same energy, can halve or double a heavy mass.", "Values are capped at 50 mₑ. A heavier mass is only rough, and the interpolation's noise can make it far too light.", "In reality an actinide's 5f bands are much changed by spin–orbit coupling and by correlation, which are left out, so the figures for any edge that is made of them are only a rough guide.", "The remaining notes are on the crystal's structure and ground state.", "Nearly all the compounds of Am from which the hull is built are copies of like elements' compounds, so a missing competing phase is likelier than usual.", "A partly filled 5f shell has several states in r²SCAN, and a calculation can end in one that is up to 0.1 eV per atom above the lowest, with another gap and another ranking of the magnetic orders. In our tests against measurement, r²SCAN bound trivalent americium too weakly, by about 0.8 eV for each Am atom, and tetravalent by 0.4. So it can make americium divalent where it really isn't.", "The ground state's moments on americium are the spins alone, without the orbital moments that spin–orbit coupling brings. In trivalent americium, the usual kind, the orbital moment cancels the spin, so americium may really have no moment.", "r²SCAN puts the filled 5f levels of americium too high and the empty ones too low, so the real gap may be much wider than r²SCAN's, as it was by 1.5 to 2 eV in our tests of three dioxides.", "The ground state's two gaps alone don't show whether spin–orbit coupling has inverted the bands.", "With spin–orbit coupling a gap in r²SCAN is usually too narrow, unless the bands are inverted, so it needn't be nearer the real one than the gap without.", "r²SCAN can choose the wrong magnetic order, or give one to a crystal that really has none."], "caution": "Some of these results are doubtful; see the notes after them.", "values": {"electron_mass_mₑ": "over 50", "electron_masses_by_direction_mₑ": {"in the ab plane": "over 50", "along c": 34}, "electron_density_of_states_mass_mₑ": 27, "effective_density_of_conduction_states_at_300_K_per_cm3": 3.6e+21, "distance_to_the_next_conduction_band_of_its_spin_eV": 0.0, "hole_mass_mₑ": 28, "hole_masses_by_direction_mₑ": {"in the ab plane": "over 50", "along c": 11}, "hole_density_of_states_mass_mₑ": 20, "effective_density_of_valence_states_at_300_K_per_cm3": 2.2e+21, "distance_to_the_next_valence_band_of_its_spin_eV": 0.0}, "structure": {"cell": {"a": 6.421, "c": 3.727}, "sites": [["Am", "2c", "1/3", "2/3", 0.25], ["O", "6h", 0.3922, 0.0824, 0.25], ["H", "6h", 0.274, 0.1329, 0.25]], "relaxed_in": "r²SCAN", "starting_structure": "a guess, made by putting other elements into another crystal's structure, with its cell estimated from like compounds, by learned potentials and a fit to DFT's volumes"}, "ground_state": {"method": "r²SCAN", "program": "dft", "energy_above_hull_meV_per_atom": 0, "magnetic_order": "antiferromagnetic"}, "notes_on_the_results": {"notes": ["Spin–orbit coupling, which is left out, takes much of r²SCAN's gap, so the real masses may be far from these, and even several times lighter.", "Electrons: 370 mₑ in the ab plane and 33.5 along c, with a harmonic mean of 85. Their density-of-states mass, with all bands and valleys, is 27.4 mₑ. At the edge's own wavevector, the next band of its spin lies 0.18 eV higher. Among the states within 0.1 eV of the edge, that vertical distance falls to zero.", "Holes: 130 mₑ in the ab plane and 11.1 along c, with a harmonic mean of 28.5. Their density-of-states mass, with all bands and valleys, is 20.0 mₑ. At the edge's own wavevector, the next band of its spin lies 0.06 eV lower. Among the states within 0.1 eV of the edge, that vertical distance falls to zero.", "The gap of these bands, 0.61 eV, is well under HSE06's, 3.33, so their edges may be other states than the real ones, or have other shapes.", "The magnetic cell is twice as large as the crystal's primitive cell. That folds the bands, so the next band can be the same one, brought from another wavevector.", "A check of the slopes at some points suggests that the interpolation makes the electrons about 9% too light.", "The remaining notes are on the crystal's structure and ground state.", "In its magnetic order, a distortion strains the crystal by up to 0.7% and shifts atoms by up to 0.06 Å, which is averaged out in the structure that is given."], "on_the_method": {"known_error": "We have no test on magnets or on bands as narrow as its electrons' and holes', whose masses depend strongly on the functional, and whose real carriers often hop as small polarons."}}, "run_times": {"this_property": ["r²SCAN single point with band energies, 5 runs (28 atoms, 180 k-points, spin-polarised): from 58 s (bands at 2 k-points) to 2.4 min (bands at 320 k-points) on 16 vCPUs (Intel Xeon), summing to 9.0 min.", "BoltzTraP2, band interpolation and Boltzmann transport (28 atoms, 16 bands, 201 irreducible k-points): 9 s on 4 vCPUs (Intel Xeon).", "Together these used 2.4 vCPU-hours."]}}